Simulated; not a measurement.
{"formula": "Bi2Sn2Te2S3", "space_group": "P-3m1", "property": "electric field gradients and quadrupole couplings", "method": {"name": "r²SCAN+rVV10", "program": "dft", "known_error": "In our tests on 74 crystals, 83 quadrupole couplings of various elements lay typically 10% from the measured ones, and within 25% four times in five, though small ones can be far off."}, "notes": ["The gradients are for atoms at rest. Vzz is the tensor's principal value of largest size. A coupling is the size of eQVzz/h, for the isotope's tabulated quadrupole moment Q (Stone, IAEA, INDC(NDS)-0833, 2021, and for Bi arXiv:2503.19488). A site's number counts its element's sites in the structure's order. The gradients are calculated with harder PAW data than usual, which can change the gradients at elements other than Bi by about a tenth.", "Spin–orbit coupling is left out, which can move the gradients at and beside Bi, Sn and Te. In our tests it moved some heavy elements' by next to nothing, and Bi's in Bi₂Se₃ by over half.", "The remaining notes are on the crystal's structure and ground state.", "The ground state's two gaps alone don't show whether spin–orbit coupling has inverted the bands.", "Without spin–orbit coupling, the gap in r²SCAN+rVV10 of a compound of Pb, Bi or Po can be far wider than the real one, as it is in PbTe and Bi₂Te₃.", "With spin–orbit coupling a gap in r²SCAN+rVV10 is usually too narrow, unless the bands are inverted, so it needn't be nearer the real one than the gap without."], "caution": "The crystal's structure or ground state is in some doubt; see the notes after the results.", "values": {"sites": {"Bi": {"Vzz_1e21_V_per_m2": -0.26, "asymmetry": 0.0, "Vzz_axis": "along c", "isotope": "209Bi", "quadrupole_coupling_size_MHz": 2.63, "highest_NQR_line_MHz": 0.438}, "Sn": {"Vzz_1e21_V_per_m2": 0.46, "asymmetry": 0.0}, "Te": {"Vzz_1e21_V_per_m2": 1.79, "asymmetry": 0.0}, "S1": {"Vzz_1e21_V_per_m2": -0.95, "asymmetry": 0.0, "isotope": "33S", "quadrupole_coupling_size_MHz": 1.59, "highest_NQR_line_MHz": 0.795}, "S2": {"Vzz_1e21_V_per_m2": -0.047, "asymmetry": 0.0, "isotope": "33S", "quadrupole_coupling_size_MHz": 0.079, "highest_NQR_line_MHz": 0.04}}}, "structure": {"cell": {"a": 4.193, "c": 16.81}, "sites": [["Bi", "2c", 0, 0, 0.2983], ["Sn", "2d", "1/3", "2/3", 0.0969], ["Te", "2d", "1/3", "2/3", 0.4055], ["S", "1a", 0, 0, 0], ["S", "2d", "1/3", "2/3", 0.8081]], "relaxed_in": "r²SCAN+rVV10", "starting_structure": "a calculated one, made by putting other elements into a structure from the Materials Project or the Crystallography Open Database and relaxing it with the learned potential PET-OMat"}, "ground_state": {"method": "r²SCAN+rVV10", "program": "dft", "energy_above_hull_meV_per_atom": 45, "magnetic_order": "none"}, "notes_on_the_results": {"notes": ["By Löwdin's projections, Bi's p orbital along the axis of Vzz holds 0.83 electrons, and the two across it 0.83 each on average. These counts move charge from anions to cations, so they compare only between sites with like neighbours, and to about 0.03 electron. In our tests an imbalance of under 0.2 electron followed the gradient poorly.", "The remaining notes are on the crystal's structure and ground state.", "The crystal's relaxation moved far from the starting structure."]}, "run_times": {"this_property": ["r²SCAN+rVV10 single point with electric field gradients (9 atoms, 225 k-points, 800 eV cutoff): 49 s on 4 vCPUs (AMD EPYC).", "r²SCAN+rVV10 single point (9 atoms, 225 k-points): 21 s on 4 vCPUs (AMD EPYC).", "Together these used 4.7 vCPU-minutes."]}}